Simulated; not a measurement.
{"formula": "Cs3InGa8", "space_group": "I-4m2", "property": "effective masses", "method": {"name": "r²SCAN without spin–orbit coupling or phonons, as the bare bands' conductivity masses, averaged over each edge's carriers at 300 K", "program": "The DFT code and BoltzTraP2 26.3.1", "known_error": "In our tests against HSE06 with spin–orbit coupling, r²SCAN's mean masses were 8% off for the electrons of 12 semiconductors and 13% off for the holes of nine, which were mostly too light."}, "notes": ["A carrier's mass is the harmonic mean over directions.", "The distance to the next band is the least at one k-point, among the states within 0.1 eV of the edge.", "Spin–orbit coupling on its heavy atoms can change the masses markedly.", "Coordinates of k are in the reciprocal axes of the conventional cell."], "caution": "The crystal's structure or ground state is in some doubt; see the notes after the results.", "structure": {"cell": {"a": 6.483, "c": 15.619}, "sites": [["Cs", "2a", 0, 0, 0], ["Cs", "4f", 0, 0.5, 0.129], ["In", "2b", 0, 0, 0.5], ["Ga", "8i", 0.2076, 0, 0.2245], ["Ga", "8i", 0.3115, 0, 0.3824]], "relaxed_in": "r²SCAN", "starting_structure": "a calculated one from the Open Quantum Materials Database"}, "values": {"electron_mass_mₑ": 0.27, "electron_masses_by_direction_mₑ": {"in the ab plane": 0.22, "along c": 0.56}, "electron_density_of_states_mass_mₑ": 0.68, "effective_density_of_conduction_states_at_300_K_per_cm3": 1.4e+19, "conduction_bottom_at": "near k = (0.39, 0.39, 0.97)", "distance_to_the_next_conduction_band_eV": 0.48, "hole_mass_mₑ": 0.22, "hole_masses_by_direction_mₑ": {"in the ab plane": 0.16, "along c": 1.0}, "hole_density_of_states_mass_mₑ": 1.9, "effective_density_of_valence_states_at_300_K_per_cm3": 6.6e+19, "valence_top_at": "near k = (0.36, 0.36, 0)", "distance_to_the_next_valence_band_eV": 0.39}, "ground_state": {"method": "r²SCAN", "program": "dft", "energy_above_hull_meV_per_atom": 0, "magnetic_order": "none"}, "notes_on_the_results": {"notes": ["The remaining notes are on the crystal's structure and ground state.", "In r²SCAN, a gap as narrow as this crystal's is often half the real one, or less."]}, "run_times": {"this_property": ["r²SCAN single point with band energies, 2 runs (12 atoms, 75 k-points): 17 s (bands at 2 k-points) and 36 s (bands at 27 k-points) on 4 vCPUs (Intel Xeon).", "r²SCAN single point with band energies, 5 runs (12 atoms, 75 k-points): from 13 s (bands at 160 k-points) to 53 s (bands at 320 k-points) on 16 vCPUs, summing to 2.6 min.", "BoltzTraP2, band interpolation and Boltzmann transport (12 atoms, 4 bands, 658 irreducible k-points): 18 s on 4 vCPUs (AMD EPYC).", "Together these used 47 vCPU-minutes."]}}